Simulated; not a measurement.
{"fragment": "CH3CCH", "formula": "C3H4", "face": "Rh(111)", "about": "Part of a network of reactions for the thermal atomic layer deposition of Rh on itself. The slab was cut from the crystal at rev-vdW-DF2's lattice (a = 3.811 Å), and is 6.6 Å thick, with its lowest 50% of atoms held. In rev-vdW-DF2's tests of this slab with Cl, CO and an adatom, a finer k-mesh than the energies' moved an energy of adsorption by up to 0.01 eV (0.6%), a wider cell (where the site was the same) by 0.04 eV (2.1%), and more held layers by 0.06 eV (3.0%), where the percentages are of those energies' mean size. The clean slab has no moment in rev-vdW-DF2, but r²SCAN+rVV10 has a magnetic state that is 3 meV an atom lower, which isn't used.", "method": "Plane-wave PAW DFT. rev-vdW-DF2 made the structures and vibrations, from starts that learned potentials proposed, and r²SCAN+rVV10, optB88-vdW and RPBE are single points on those structures. optB88-vdW is close kin to rev-vdW-DF2, so their agreement shows little, and RPBE has no dispersion, so it binds large fragments too weakly. A star marks what is adsorbed. Each fragment is alone in its cell on a clean face, where a film that grows is crowded and rough. Energies are electronic, with no zero-point energy unless they say so. The slab is Rh64, with its lowest 32 atoms held, in a cell of 1.01 nm² by 22.5 Å, with a dipole correction. Its k-mesh is 2×2 shifted for structures and 3×3 shifted for energies, which are extrapolated from a Gaussian smearing of 0.2 eV. Each energy had a search for lower electronic states. rev-vdW-DF2's also tested for a magnet, and the other methods have spin only where it found one. Free molecules and solids were relaxed in rev-vdW-DF2 too, in cells and meshes of their own, and each method has one cutoff for them and the slab. Atoms count as bonded within 1.22 times the sum of their covalent radii plus 0.1 Å, and hollows of different stacking aren't told apart. Wavenumbers are with the slab held still, so by the reduced mass the stretch of a bond to one of its atoms is too low, by up to about half where that atom is much the lighter.", "search": "The learned potential PET-MAD relaxed 112 starts, which were made by docking it at random sites. It then tried 64 changes to the lowest. Another learned potential relaxed 144 more starts. DFT relaxed 2 of the proposed structures.", "known_errors": ["Against 9 binding energies of H, O and small molecules on Ru, Rh and Ir, derived from measurements, the mean absolute error was 0.33 eV (29% of the mean size) in rev-vdW-DF2, 0.49 (43%) in r²SCAN+rVV10, 0.33 (29%) in optB88-vdW and 0.29 (25%) in RPBE. In rev-vdW-DF2, all of them were too strong. RPBE's error is mostly that of NH₃ and two alkanes, which it binds too weakly or not at all. In rev-vdW-DF2, 7 differences between them of over 0.2 eV (0.61 on average) were 25% off, and 100% had the right sign. So rev-vdW-DF2 missed our pass mark (0.2 eV and 25%, with differences under 50% off and 85% right in sign). Trends between faces are barely tested. No measured case had a halogen, a precursor or a large ligand, or was on Mo or a compound.", "A random 75 early fragments were searched again, about three times as hard and from another seed. In rev-vdW-DF2 that found a state over 0.1 eV lower (3% of a mean formation energy) in 6 of them, by at most 0.8 eV. The larger ones among them had had about 50 to 65 starts on PET-MAD, where later ones have 112."], "adsorption_energy_eV": {"reaction": "CH3CCH(g) → CH3CCH*", "rev-vdW-DF2": -2.83, "r²SCAN+rVV10": -3.13, "optB88-vdW": -2.71, "RPBE": -1.86, "range": "1.27 eV, 48% of their mean size (0.42 eV without RPBE)", "signs": "agree"}, "formation_energy_eV": {"reaction": "3 CH4(g) → CH3CCH* + 4 H2(g)", "rev-vdW-DF2": 2.0, "r²SCAN+rVV10": 2.18, "optB88-vdW": 2.06, "RPBE": 3.11, "range": "1.11 eV, 47% of their mean size (0.18 eV without RPBE)", "signs": "agree"}, "desorption": {"about": "Whole, by detailed balance with an ideal gas, assuming that every collision sticks with no barrier, on 15 sites a nm². It may react sooner. The adsorbate's atoms vibrate harmonically on a rigid slab, with imaginary modes and those under 50 cm⁻¹ raised to that, which understates the entropy of what is loosely bound.", "°C": [200, 300, 400], "rev-vdW-DF2_zero_point_change_on_adsorbing_eV": 0.04, "free_energy_of_adsorption_at_10_Pa_eV": {"rev-vdW-DF2": [-1.54, -1.28, -1.02], "r²SCAN+rVV10": [-1.84, -1.58, -1.32], "optB88-vdW": [-1.42, -1.16, -0.9], "RPBE": [-0.57, -0.31, -0.05]}, "log10_rate_constant_per_s": {"rev-vdW-DF2": [-12.3, -7.2, -3.6], "r²SCAN+rVV10": [-15.5, -9.8, -5.8], "optB88-vdW": [-11.0, -6.1, -2.7], "RPBE": [-2.0, 1.4, 3.7], "range": [13.5, 11.2, 9.5], "range_without_RPBE": [4.5, 3.7, 3.1]}}, "in_rev-vdW-DF2": {"bonded": "C to 2 Rh (×2)", "bonds_to_the_slab_Å": {"C1–Rh(s)": [2.0, 2.14], "C3–Rh(s)": [2.02, 2.17]}, "own_bonds_Å": {"C1–H2": 1.1, "C1–C3": 1.4, "C3–C4": 1.5, "C4–H5": 1.1, "C4–H6": 1.1, "C4–H7": 1.1}, "bader_charge_e": -0.24, "bader_charges_e": {"C1": -0.23, "H2": 0.07, "C3": -0.19, "C4": 0.03, "H5": 0.02, "H6": 0.02, "H7": 0.03}, "work_function_eV": {"clean": 5.43, "with_it": 4.86}, "d_band_centre_of_the_bonded_atoms_when_clean_eV": -1.77, "largest_move_of_a_slab_atom_Å": 0.12, "wavenumbers_cm-1": "97 135 151 227 292 359 425 599 745 909 966 971 1078 1318 1337 1402 1410 2906 2975 2981 2993", "poses_and_their_eV_above_it_on_the_structures_mesh": [["C to 2 Rh (×2)", 0.0], ["C to 3 Rh (×2)", 0.11]], "structure_Å": "C1 0.00 0.00 1.65; H2 -0.66 0.27 2.49; C3 1.39 0.00 1.70; C4 2.24 0.30 2.91; H5 3.24 0.66 2.64; H6 1.74 1.06 3.54; H7 2.36 -0.62 3.50; Rh(s) -0.67 -1.04 0.08; Rh(s) 0.71 1.31 0.12; Rh(s) 2.08 -1.04 0.11"}, "run_times": ["a search for a fragment's poses with the learned potential PET-MAD (71 atoms): 420 s on 16 vCPUs (AMD EPYC).", "relaxations with a learned potential, and not DFT (71 atoms): 24 s on one shared H100.", "rev-vdW-DF2 relaxation of a slab, 3 runs (64 to 71 atoms): 27 to 114 s each on 16 vCPUs (AMD EPYC).", "rev-vdW-DF2 single point on a slab, with a search for lower electronic states, 3 runs (64 to 71 atoms): 21 to 360 s each on 16 vCPUs (AMD EPYC).", "r²SCAN+rVV10 single point on a slab, with a search for lower electronic states, 2 runs (64 to 71 atoms): 103 to 181 s each on 16 vCPUs (AMD EPYC).", "optB88-vdW single point on a slab, with a search for lower electronic states, 2 runs (64 to 71 atoms): 43 to 64 s each on 16 vCPUs (AMD EPYC).", "RPBE single point on a slab, with a search for lower electronic states, 2 runs (64 to 71 atoms): 26 to 57 s each on 16 vCPUs (AMD EPYC).", "rev-vdW-DF2 force constants of an adsorbate by finite differences in the DFT code, 2 runs (71 atoms): 294 to 384 s each on 16 vCPUs (AMD EPYC)."]}